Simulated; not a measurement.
{"formula": "BaMg3Ge2", "space_group": "C2/m", "property": "surface energy and work function", "of": {"face": "(1 0 0)", "terminations": ["Mg, with Ge at 0.34 Å and Ba at 0.50 Å beneath it as cut", "Mg, with Ge at 0.31 Å and BaMg at 0.80 Å beneath it as cut"]}, "method": {"name": "r²SCAN on a slab", "program": "dft", "known_error": "In our r²SCAN tests, work functions were 0.2 eV too low on average and up to 0.7 (37 faces of 16 crystals), and five elements' mean surface energies within 21% of measurement; compounds' are untested."}, "notes": ["The surface stress is rough: in our test on one face of a metal, it went from 0.8 to 1.9 N/m with the mesh and the thickness.", "The cut breaks 14.1 Ba–Mg (3.55 to 4.01 Å), 10.0 Mg–Ge (2.77 to 3.09 Å), 6.0 Ba–Ge (3.46 to 3.56 Å) and 6.0 Mg–Mg (3.01 to 3.22 Å) bonds per nm², for the two new faces together.", "The slab's two sides differ, so its energy and stress are their means, and any pair of numbers is in the order of the terminations.", "The slab is bare and stoichiometric. A learned potential (PET-OMat) chose its cut and starting positions, from which r²SCAN relaxed it, with its middle held. A reconstruction may have been missed, and no other thickness was tried."], "values": {"mean_surface_energy_J_per_m2": 0.65, "work_function_eV": [3.1, 2.99], "mean_tensile_surface_stress_averaged_over_directions_N_per_m": -0.1, "outer_atoms_move_out_from_slab_middle_A": [{"Mg": -0.2}, {"Mg": -0.28}]}, "structure": {"cell": {"a": 18.268, "b": 4.472, "c": 11.127, "beta": 103.4}, "sites": [["Ba", "2a", 0, 0, 0], ["Ba", "4i", 0.1543, 0, 0.7056], ["Mg", "2d", 0, 0.5, 0.5], ["Mg", "4i", 0.0449, 0, 0.3463], ["Mg", "4i", 0.2139, 0, 0.3923], ["Mg", "4i", 0.3218, 0, 0.0242], ["Mg", "4i", 0.3738, 0, 0.7848], ["Ge", "4i", 0.197, 0, 0.1336], ["Ge", "4i", 0.3545, 0, 0.5352], ["Ge", "4i", 0.4725, 0, 0.2194]], "relaxed_in": "r²SCAN", "starting_structure": "a calculated one from the Alexandria database", "slab": {"atoms": 36, "thickness_A": 17.8, "surface_cell": {"a": 4.47, "b": 11.13, "gamma": 90.0}}}, "ground_state": {"method": "r²SCAN", "program": "dft", "energy_above_hull_meV_per_atom": 48, "magnetic_order": "none"}, "notes_on_the_results": {"notes": ["Another cut of this face gives 0.79 J/m²."]}, "run_times": {"this_property": ["The learned potential PET-OMat, first guess at the structure, which DFT may not use (18 atoms): 9 s on 4 vCPUs (AMD EPYC).", "The learned potential PET-OMat, screening and relaxations of candidate slabs, 3 runs (at most 112 atoms): from 47 s (1 face) to 7.4 min (14 faces) on 16 vCPUs (AMD EPYC), summing to 9.1 min.", "r²SCAN relaxation in a fixed cell, 5 runs (cell with vacuum): from 65 s (18 atoms, 36 k-points, 4 steps) to 4.0 min (36 atoms, 36 k-points, 5 steps) on 16 vCPUs (Intel Xeon), summing to 11 min.", "r²SCAN single point, 9 runs: from 39 s (18 atoms, 78 k-points, cell with vacuum) to 2.4 min (36 atoms, 252 k-points) on 16 vCPUs (Intel Xeon), summing to 16 min.", "Together these used 9.7 vCPU-hours.", "These runs were for 5 cuts of its faces together."]}}